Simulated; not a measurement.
{"formula": "Li5NIBr", "space_group": "Imm2", "property": "relaxed structure and formation energy", "method": {"name": "r²SCAN", "program": "dft", "known_error": "On compounds other than oxides and halides in our tests, it missed measured formation enthalpies by 0.06 eV per atom and volumes by 1.6% on average. Its competing phases and elements may have used any of our builds. Put on one zero, their energies agreed within 0.13 meV per atom in nine of ten, but about one magnetic run in fifty ended in another state."}, "notes": ["A learned potential took the relaxation's first steps, and DFT finished it. No distortion of lower symmetry was looked for, except any that an order of spins or orbitals brings, so the crystal may be unstable against one.", "The values with spin–orbit coupling rest on a further run, with no atom moved. All the others leave it out.", "The hull is built from a list of measured and predicted phases of these elements, in the same method. Most of those were relaxed by a learned potential and then loosely by DFT, which in a few left the potential's cell as it was.", "A label such as Li1 counts that element's sites, in the structure's order.", "The formation energy is relative to bcc Li, N₂ molecules, solid I₂ and solid Br₂.", "Our list of phases has no other structure of this formula, so none was compared.", "The gap in r²SCAN is typically 20 to 30% too narrow, by our tests."], "values": {"formation_energy_eV_per_atom": -1.021, "energy_above_hull_meV_per_atom": 8, "cohesive_energy_eV_per_atom": 2.93, "band_gap_eV": 2.81, "gap_is_direct": false, "least_direct_gap_eV": 3.01, "density_g_per_cm3": 2.82, "volume_Å3_per_atom": 18.78, "magnetic_order": "none", "formation_energy_with_spin_orbit_eV_per_atom": -1.017, "band_gap_with_spin_orbit_eV": 2.81, "least_direct_gap_with_spin_orbit_eV": 3.01, "dimensions_of_bonding": 3, "is_polar": true, "nearest_neighbours_Å": {"Li–N": 1.9, "Li–Br": 2.77, "Li–I": 2.8}, "neighbours": {"Li1": "2 N at 2.00 Å (180° apart)", "Li2": "1 N at 1.92 Å, 4 Li (1 at 2.72, 2 at 2.77 and 1 at 2.79 Å), 2 Br at 2.77 Å and 1 I at 2.94 Å", "Li3": "1 N at 1.90 Å, 4 Li (1 at 2.53, 2 at 2.76 and 1 at 2.79 Å), 1 Br at 2.79 Å and 2 I at 2.80 Å", "N": "6 Li (2 at 1.90, 2 at 1.92 and 2 at 2.00 Å)", "I": "6 Li (4 at 2.80 and 2 at 2.94 Å)", "Br": "6 Li (4 at 2.77 and 2 at 2.79 Å)"}, "lowest_mixture_of_other_formulas": [{"formula": "Li5NBr2", "space_group": "Immm", "share_of_atoms": 0.5, "formation_energy_eV_per_atom": -1.119, "structure_is_from": "the Materials Project"}, {"formula": "Li5NI2", "space_group": "Immm", "share_of_atoms": 0.5, "formation_energy_eV_per_atom": -0.941, "structure_is_by_analogy": true}], "energy_above_that_mixture_meV_per_atom": 8}, "structure": {"cell": {"a": 3.992, "b": 6.274, "c": 11.999}, "sites": [["Li", "2a", 0, 0, 0], ["Li", "4d", 0, 0.2836, 0.3874], ["Li", "4d", 0, 0.2986, 0.6194], ["N", "2b", 0, 0.5, 0.5007], ["I", "2b", 0, 0.5, 0.1697], ["Br", "2b", 0, 0.5, 0.8265]], "relaxed_in": "r²SCAN", "before_relaxation": {"source": "a calculated one from the Open Quantum Materials Database", "space_group": "Imm2", "cell": {"a": 3.991, "b": 6.282, "c": 12.031}, "sites": [["Li", "2a", 0, 0, 0], ["Li", "4d", 0, 0.2802, 0.3871], ["Li", "4d", 0, 0.296, 0.6206], ["N", "2b", 0, 0.5, 0.501], ["I", "2b", 0, 0.5, 0.1722], ["Br", "2b", 0, 0.5, 0.8266]]}}, "notes_on_the_results": {"notes": ["Through its 2 N, Li1 shares corners with 10 Li (Li–N–Li 90 to 180°). Through its 1 N, 1 I and 2 Br, Li2 shares edges with 4 Li, and corners with 12 Li (Li–N/Br/I–Li 90 to 177°). Through its 1 N, 2 I and 1 Br, Li3 shares edges with 4 Li, and corners with 12 Li (Li–N/I/Br–Li 90 to 177°).", "No moments survive from a start with parallel spins.", "The band gap is indirect, from a point near k = (0.48, 0, 0) to Γ. The least direct gap lies at Γ. Here k is in the reciprocal axes of the conventional cell."]}, "run_times": {"relaxation_and_ground_state": ["The learned potential PET-MAD, first guess at the structure, which DFT may not use (8 atoms): 11 s on 4 vCPUs (AMD EPYC).", "r²SCAN single point, 3 runs (8 atoms): from 5 s (48 k-points) to 14 s (240 k-points) on 4 vCPUs (Intel Xeon), summing to 30 s.", "r²SCAN relaxation (8 atoms, 72 k-points, 5 steps): 8 s on 4 vCPUs (Intel Xeon).", "r²SCAN single point with band energies, 2 runs (8 atoms, 72 k-points): 11 s (bands at 25 k-points) and 22 s (bands at 97 k-points) on 4 vCPUs (Intel Xeon).", "r²SCAN+SOC single point with band energies (8 atoms, 48 k-points, bands at 10 k-points): 15 s on 4 vCPUs (Intel Xeon).", "Together these used 6.5 vCPU-minutes."]}}